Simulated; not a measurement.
{"formula": "K2UTeO7", "space_group": "P2_1/c", "property": "relaxed structure and formation energy", "method": {"name": "r²SCAN", "program": "dft", "known_error": "On compounds of Pa to Cm in our tests, with or without rVV10, it missed over 50 measured formation enthalpies by 0.07 to 0.08 eV per atom and 147 volumes by 2.2% on average. Its competing phases and elements may have used any of our builds. Put on one zero, their energies agreed within 0.13 meV per atom in nine of ten, but about one magnetic run in fifty ended in another state."}, "notes": ["DFT took every step of the relaxation. No distortion of lower symmetry was looked for, except any that an order of spins or orbitals brings, so the crystal may be unstable against one.", "The values with spin–orbit coupling rest on a further run, with no atom moved. All the others leave it out. With Pa to Cm we haven't tested the coupling's effect on the formation energy against measurement, and it can differ much between functionals and between programs.", "The hull is built from a list of measured and predicted phases of these elements, in the same method. Most of those were relaxed by a learned potential and then loosely by DFT, which in a few left the potential's cell as it was.", "In our tests the cohesive energies of Th to Cm missed by up to 1 eV per atom.", "A label such as K1 counts that element's sites, in the structure's order.", "The measured crystal that matches it was made under high pressure, and may be only metastable at normal pressure.", "The formation energy is relative to bcc K, α-U, trigonal Te and O₂ molecules.", "Uranium has no stable isotope, so this crystal is radioactive.", "Where empty 5f levels set the gap, that in r²SCAN can be far narrower than a hybrid functional's, and we haven't tested it against measurement.", "With spin–orbit coupling a gap in r²SCAN is usually too narrow, so it needn't be nearer the real one than the gap without."], "caution": "Some of these results are doubtful; see the notes after them.", "structure": {"cell": {"a": 7.936, "b": 10.218, "c": 11.135, "beta": 129.89}, "sites": [["K", "4e", 0.2269, 0.1727, 0.4863], ["K", "4e", 0.2582, 0.0213, 0.2179], ["U", "4e", 0.2273, 0.7272, 0.9938], ["Te", "4e", 0.3176, 0.014, 0.8222], ["O", "4e", 0.0551, 0.6812, 0.5228], ["O", "4e", 0.0685, 0.124, 0.7062], ["O", "4e", 0.1475, 0.618, 0.3223], ["O", "4e", 0.2836, 0.5656, 0.1538], ["O", "4e", 0.4022, 0.632, 0.9704], ["O", "4e", 0.4078, 0.0858, 0.0226], ["O", "4e", 0.4896, 0.148, 0.8225]], "relaxed_in": "r²SCAN", "before_relaxation": {"source": "a measured one from the Crystallography Open Database", "space_group": "P2_1/c", "cell": {"a": 7.902, "b": 10.136, "c": 11.075, "beta": 129.66}, "sites": [["K", "4e", 0.2249, 0.173, 0.4849], ["K", "4e", 0.256, 0.0247, 0.2158], ["U", "4e", 0.229, 0.7253, 0.9936], ["Te", "4e", 0.3173, 0.0146, 0.8222], ["O", "4e", 0.0603, 0.6813, 0.5234], ["O", "4e", 0.0683, 0.1226, 0.7103], ["O", "4e", 0.1508, 0.6199, 0.3219], ["O", "4e", 0.2859, 0.5637, 0.1547], ["O", "4e", 0.4007, 0.6278, 0.9705], ["O", "4e", 0.4067, 0.0843, 0.0241], ["O", "4e", 0.4832, 0.1513, 0.8216]]}}, "values": {"formation_energy_eV_per_atom": -2.274, "energy_above_hull_meV_per_atom": 0, "cohesive_energy_eV_per_atom": 4.94, "band_gap_eV": 2.3, "gap_is_direct": true, "least_direct_gap_eV": 2.3, "density_g_per_cm3": 5.33, "volume_Å3_per_atom": 15.75, "magnetic_order": "none", "formation_energy_with_spin_orbit_eV_per_atom": -2.284, "band_gap_with_spin_orbit_eV": 2.1, "least_direct_gap_with_spin_orbit_eV": 2.1, "dimensions_of_bonding": 3, "is_polar": false, "nearest_neighbours_Å": {"U–O": 1.85, "Te–O": 1.89, "K–O": 2.64}, "neighbours": {"K1": "7 O at 2.64 to 3.26 Å [3 more O at 3.43 to 3.46 Å]", "K2": "8 O at 2.67 to 3.14 Å [1 more O at 3.53 Å]", "U": "6 O (2 at 1.85 and 4 at 2.21 to 2.25 Å, the nearest two 178° apart) [UO₆ octahedron, uneven bonds, angles 87 to 97°]", "Te": "6 O at 1.89 to 2.00 Å [TeO₆ octahedron, angles 79 to 99°]", "O1 and O5": "1 U at 1.85 Å and 3 K at 2.64 to 2.93 Å", "O2": "1 Te at 1.89 Å, 1 U at 2.21 Å and 1 K at 3.26 Å", "O3, O4 and O7": "1 Te at 1.90 to 1.93 Å, 1 U at 2.23 to 2.25 Å and 2 K at 2.80 to 3.11 Å", "O6": "2 Te at 1.99 and 2.00 Å (101° apart) and 2 K at 2.75 and 3.14 Å"}, "shortest_distances_of_other_pairs_Å": {"K–K": 3.51, "K–U": 3.79}, "lowest_mixture_of_other_formulas": [{"formula": "K2Te2O7", "space_group": "Imma", "share_of_atoms": 0.5, "formation_energy_eV_per_atom": -1.363, "structure_is_by_analogy": true}, {"formula": "K2U2O7", "space_group": "P2_1", "share_of_atoms": 0.5, "formation_energy_eV_per_atom": -3.075, "structure_is_from": "the Materials Project"}], "energy_above_that_mixture_meV_per_atom": -55}, "measured": ["Measured at an unlisted temperature: a = 7.902 Å, b = 10.136 Å, c = 11.075 Å and β = 129.66° (Xiao et al., Dalton transactions, 2016; COD 7040390). That crystal was made under high pressure. The relaxed volume is 1.4% larger. In the measured cell, the relaxed fractional coordinates put every atom within 0.06 Å of its measured place."], "notes_on_the_results": {"notes": ["Its formula gives only the ratio of its atoms. Judged by their distances, some form Te2O10 groups.", "Through its 6 O, U shares corners with 4 Te. Through its 6 O, Te shares an edge with 1 Te, and corners with 4 U. That count leaves out K.", "Another structure of this formula, one built by analogy with a form of Na₂UTeO₇, in space group Ama2, lies 17 meV per atom above the crystal.", "No moments survive from a start with parallel spins.", "The band gap is direct, at a point near k = (0.24, 0, −0.26). The conduction bands are as low at the zone-boundary point k = (0.5, 0, 0), to within 0.01 eV. Here k is in the reciprocal axes of the conventional cell.", "Its band edges weren't searched for again with spin–orbit coupling, so its gap with that may be too wide."]}, "run_times": {"relaxation_and_ground_state": ["The learned potential PET-OMat, first guess at the structure, which DFT may not use (44 atoms): 14 s on 4 vCPUs (Intel Xeon).", "r²SCAN single point, 3 runs (44 atoms): from 19 s (16 k-points, spin-polarised) to 25 s (60 k-points) on 16 vCPUs (AMD EPYC), summing to 68 s.", "r²SCAN single point (44 atoms, 12 k-points): 32 s on 4 vCPUs (AMD EPYC).", "r²SCAN relaxation, 4 runs (44 atoms): from 62 s (12 k-points, 5 steps) to 6.3 min (16 k-points, 27 steps) on 16 vCPUs (AMD EPYC), summing to 9.9 min.", "r²SCAN single point with band energies, 2 runs (44 atoms, 16 k-points): 24 s (bands at 32 k-points) and 34 s (bands at 68 k-points) on 16 vCPUs (AMD EPYC).", "r²SCAN+SOC single point with band energies (44 atoms, 12 k-points, bands at 14 k-points): 95 s on 16 vCPUs (Intel Xeon).", "Together these used 3.7 vCPU-hours."]}}